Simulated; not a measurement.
{"material": "amorphous SiO₂/largely crystalline HfO₂ with an oxide layer of 50% In and 50% U", "family": "dipole layers between amorphous silica and largely crystalline hafnia", "design": {"dopant": "U", "codopant": "In", "share": 50}, "added_cations_1e14_per_cm2": {"In": 3.63, "U": 3.63}, "method": "Learned potentials made this structure. NEP89 quenched the two films, and PET-MAD relaxed them, and then, with every mass set to 25 u, melted the middle of the stack at 5000 K, held it at 3200 K for 4.5 ps, cooled it to 1400 K in 9 ps and then to 100 K, and relaxed it. r²SCAN at 500 eV (PAW, Γ point, dipole correction) then relaxed it for up to 12 steps, towards 0.12 eV/Å. Atoms tagged 0 stayed where the potentials put them, and those tagged 2 moved as one body. The undoped stacks' and crystalline oxides' values were calculated beforehand in the DFT code, with the same PAW files. A threshold shift is the vacuum step of a blank, which is the same stack with a layer of HfO₂, less this stack's.", "check_against_measurements": "This method missed its check: for six elements, differences between mean shifts were 0.32 V off, where 0.25 was allowed and predicting no change gives 0.44. That supports a large change's direction, and not its size. The other quantities are unchecked. No measured shift was compared for In. No measured shift was compared for U.", "limits": "There is no silicon channel, gate metal or fixed charge, and the layer was put at the interface by hand. The potentials have no explicit long-range electrostatics. PET-MAD's energies favour large dipoles more than r²SCAN's do, so it probably exaggerates differences between layers. The slab's free faces can set its gap. The melt's height is fixed by an assumed volume for each oxide, which the added thickness mostly repeats.", "note": "This is one small glass. Its step scatters from glass to glass by 0.6 to 1.2 V, depending on the layer, so only the mean of many is a prediction. A state's shares are as the DFT code divides it among the atoms, and another division would give other shares.", "zero_of_the_shifts": "The blank only adds HfO₂ to HfO₂, which should shift nothing, yet its vacuum step lies 0.26 ± 0.05 V from that of the stack with no layer, for an unknown cause. So the zero of these shifts is unsure by about that much, and those from the blank were mostly more negative than the measured ones. This layer's mean shift is negative from the blank and positive from the stack with no layer, so the calculation doesn't show which way it moves a threshold.", "threshold_shift_of_all_cells_V": {"mean": -0.14, "standard_error": 0.062, "cells": 125, "mean_from_the_stack_with_no_layer": 0.115}, "r2SCAN": {"vacuum_step_hafnia_less_silica_eV": -1.178, "slab_gap_eV": 1.581, "highest_filled_state_shares": {"O": 0.94, "Si": 0.0, "Hf": 0.04, "U": 0.0, "In": 0.02}, "lowest_empty_state_shares": {"O": 0.14, "Si": 0.0, "Hf": 0.01, "U": 0.85, "In": 0.0}, "threshold_shift_V": 0.382, "largest_force_left_eV_per_angstrom": 0.093, "dopants": {"In": {"effective_coordination_number": 4.51, "oxygen_bond_angstrom": 2.112, "share_of_its_oxygens_on_Si": 0.33, "share_of_its_oxygens_on_Hf": 0.52}, "U": {"effective_coordination_number": 4.96, "oxygen_bond_angstrom": 2.038, "share_of_its_oxygens_on_Si": 0.1, "share_of_its_oxygens_on_Hf": 0.65}}, "Si_O_Si_bridges": 44, "oxygens_on_one_Si": 8, "O_O_bonds": 0}, "structure_from_the_learned_potentials": {"cell_angstrom": [10.5, 10.5, 30.0], "elements": "O Si O O Si O O O Si O O O Si Si O O Si O O Si Si Si O O O O O O O Si Si O O Si O Si Si O Si O O O O O O O Si O O Si O Si O Si O Si O O O Si O O O Si O O Si Si O O O O O O Hf O O Hf O Hf O Hf O O Hf O O O O O O Hf O O Hf Hf O O Hf O Hf O O O O O O Hf Hf Hf O Hf O Hf Hf O Hf O O O O Hf O O O Hf Hf O O Hf O O O Hf O O Hf O O O Hf O O O U In O O O O O O O O In U O In In O O O U O O O O U O O", "tags": "11101001111001111000000001101101110011010000100011111010011010010000101122212222121121212211212111112211211111222112112211221221122212111222122111111111111111111111111111", "positions_angstrom": [[8.901, 7.541, 15.273], [9.076, 5.192, 12.878], [5.973, 6.174, 9.265], [5.727, 4.44, 7.457], [5.846, 10.089, 16.216], [9.86, 3.636, 6.057], [4.069, 10.345, 7.796], [7.544, 7.869, 10.524], [7.403, 7.792, 12.11], [6.914, 3.872, 9.843], [9.356, 0.238, 15.511], [3.89, 1.062, 5.453], [5.192, 7.603, 6.241], [5.828, 1.486, 11.206], [1.06, 5.46, 10.548], [3.25, 5.719, 9.184], [1.728, 6.298, 9.342], [2.062, 2.992, 5.806], [9.553, 6.292, 6.215], [6.739, 4.906, 8.615], [4.602, 10.347, 6.251], [10.162, 10.208, 6.683], [0.714, 2.523, 7.994], [4.682, 3.587, 5.369], [3.867, 2.398, 7.712], [5.878, 7.994, 12.692], [2.486, 9.778, 11.357], [0.279, 1.008, 5.886], [9.096, 2.48, 9.486], [8.532, 8.692, 9.519], [3.622, 2.554, 6.092], [1.709, 7.884, 9.726], [5.016, 2.685, 11.818], [6.112, 9.568, 13.116], [6.201, 0.14, 6.418], [4.479, 6.776, 9.085], [2.708, 8.237, 10.952], [0.608, 1.22, 10.465], [4.22, 1.172, 8.738], [3.076, 1.29, 9.87], [7.399, 4.626, 5.481], [4.439, 8.884, 5.543], [8.222, 4.952, 7.928], [5.248, 6.187, 5.447], [5.591, 1.246, 9.594], [1.017, 6.368, 7.923], [5.783, 4.693, 5.864], [9.318, 7.638, 8.551], [2.257, 7.219, 12.148], [1.539, 5.722, 12.118], [4.385, 9.919, 16.827], [2.125, 0.847, 11.083], [7.787, 9.337, 12.822], [8.778, 4.847, 6.382], [5.579, 0.081, 11.992], [7.301, 9.563, 6.921], [8.658, 9.953, 6.142], [0.122, 5.646, 12.942], [2.557, 4.667, 12.672], [10.303, 7.266, 7.307], [7.497, 1.765, 11.306], [10.142, 0.188, 8.237], [4.367, 7.405, 7.612], [8.122, 3.132, 10.599], [7.586, 9.566, 8.524], [0.325, 8.695, 6.653], [10.347, 1.604, 9.005], [0.586, 2.57, 6.378], [8.812, 4.119, 11.662], [6.732, 8.081, 6.518], [9.438, 9.572, 10.484], [4.187, 7.874, 10.291], [8.748, 9.426, 22.616], [5.249, 6.704, 22.816], [1.749, 8.178, 24.201], [7.096, 0.057, 21.065], [3.49, 1.782, 24.625], [10.495, 0.341, 23.095], [5.242, 4.174, 22.619], [10.495, 5.59, 23.102], [1.145, 2.493, 18.141], [5.251, 8.177, 24.206], [9.347, 7.514, 20.399], [9.765, 2.782, 16.034], [6.996, 0.34, 23.102], [2.896, 7.534, 17.356], [6.994, 1.779, 24.63], [6.8, 8.292, 19.859], [10.499, 9.473, 24.568], [1.746, 6.703, 22.814], [9.109, 10.123, 18.624], [8.634, 3.679, 20.537], [1.745, 1.454, 22.809], [0.44, 8.752, 16.879], [8.743, 2.926, 24.206], [2.485, 9.413, 17.114], [10.47, 2.586, 20.66], [5.614, 0.462, 18.992], [10.463, 1.233, 19.144], [3.564, 2.832, 20.533], [1.743, 2.925, 24.203], [7.002, 9.473, 24.579], [8.736, 7.284, 17.98], [5.217, 3.278, 18.361], [3.498, 7.034, 24.625], [1.596, 5.072, 18.916], [6.778, 2.873, 20.41], [5.04, 4.054, 20.43], [1.434, 3.973, 16.908], [7.027, 6.446, 19.091], [10.495, 1.779, 24.626], [3.496, 5.59, 23.1], [8.748, 6.704, 22.814], [3.215, 6.494, 18.998], [2.01, 9.363, 20.499], [8.745, 1.456, 22.813], [5.287, 9.697, 20.395], [1.698, 10.34, 18.766], [3.501, 9.476, 24.577], [10.5, 7.031, 24.63], [2.081, 10.471, 15.426], [8.586, 9.364, 20.455], [5.254, 9.424, 22.62], [5.246, 1.452, 22.816], [6.992, 5.42, 20.907], [8.75, 8.177, 24.203], [6.996, 5.589, 23.104], [10.397, 5.203, 20.924], [8.57, 4.565, 14.29], [3.496, 0.34, 23.099], [6.986, 4.222, 24.58], [1.752, 9.425, 22.616], [0.022, 10.358, 20.852], [5.243, 2.928, 24.205], [5.119, 5.756, 18.979], [3.788, 8.331, 19.869], [6.71, 1.971, 18.4], [8.737, 4.176, 22.622], [7.0, 7.03, 24.631], [1.743, 4.174, 22.62], [5.23, 4.475, 16.734], [10.488, 4.222, 24.576], [3.492, 4.225, 24.577], [3.507, 0.07, 21.038], [10.328, 6.319, 19.126], [9.221, 0.294, 12.046], [1.729, 2.799, 15.149], [7.203, 3.443, 16.678], [0.374, 10.133, 13.252], [6.662, 5.954, 17.006], [3.247, 4.814, 17.07], [8.619, 5.005, 19.003], [6.941, 1.865, 13.956], [8.162, 6.512, 12.636], [1.762, 3.707, 20.578], [8.203, 2.327, 15.144], [4.84, 3.795, 14.958], [8.524, 5.643, 16.119], [3.77, 3.235, 13.326], [3.475, 5.482, 20.942], [1.409, 7.533, 19.738], [9.671, 1.908, 13.342], [9.017, 8.99, 16.611], [5.676, 9.954, 14.581], [6.664, 0.965, 16.554], [2.3, 1.62, 12.515], [6.927, 8.952, 16.668], [0.897, 1.116, 14.347], [8.698, 2.218, 18.918], [10.445, 5.352, 16.977]]}, "structure_after_r2SCAN": {"cell_angstrom": [10.5, 10.5, 30.0], "elements": "O Si O O Si O O O Si O O O Si Si O O Si O O Si Si Si O O O O O O O Si Si O O Si O Si Si O Si O O O O O O O Si O O Si O Si O Si O Si O O O Si O O O Si O O Si Si O O O O O O Hf O O Hf O Hf O Hf O O Hf O O O O O O Hf O O Hf Hf O O Hf O Hf O O O O O O Hf Hf Hf O Hf O Hf Hf O Hf O O O O Hf O O O Hf Hf O O Hf O O O Hf O O Hf O O O Hf O O O U In O O O O O O O O In U O In In O O O U O O O O U O O", "tags": "11101001111001111000000001101101110011010000100011111010011010010000101122212222121121212211212111112211211111222112112211221221122212111222122111111111111111111111111111", "positions_angstrom": [[9.039, 7.269, 15.097], [9.071, 5.057, 12.812], [5.976, 6.177, 9.26], [5.727, 4.44, 7.457], [5.858, 9.768, 16.049], [9.86, 3.636, 6.057], [4.069, 10.345, 7.796], [7.583, 7.795, 10.495], [7.38, 7.638, 12.063], [6.898, 3.865, 9.842], [9.517, 0.077, 15.473], [3.89, 1.062, 5.453], [5.192, 7.603, 6.241], [5.82, 1.418, 11.186], [1.088, 5.386, 10.536], [3.262, 5.703, 9.171], [1.732, 6.251, 9.333], [2.062, 2.992, 5.806], [9.553, 6.292, 6.215], [6.739, 4.906, 8.615], [4.602, 10.347, 6.251], [10.162, 10.208, 6.683], [0.714, 2.523, 7.994], [4.682, 3.587, 5.369], [3.867, 2.398, 7.712], [5.84, 7.855, 12.578], [2.471, 9.729, 11.322], [0.279, 1.008, 5.886], [9.047, 2.432, 9.408], [8.528, 8.678, 9.505], [3.622, 2.554, 6.092], [1.688, 7.828, 9.741], [4.98, 2.549, 11.87], [6.074, 9.427, 13.001], [6.201, 0.14, 6.418], [4.479, 6.776, 9.085], [2.692, 8.185, 10.95], [0.599, 1.211, 10.443], [4.22, 1.172, 8.738], [3.072, 1.257, 9.862], [7.399, 4.626, 5.481], [4.439, 8.884, 5.543], [8.222, 4.952, 7.928], [5.248, 6.187, 5.447], [5.598, 1.258, 9.565], [1.017, 6.368, 7.923], [5.783, 4.693, 5.864], [9.318, 7.638, 8.551], [2.253, 7.155, 12.145], [1.53, 5.659, 12.113], [4.432, 9.515, 16.719], [2.097, 0.784, 11.033], [7.762, 9.168, 12.819], [8.778, 4.847, 6.382], [5.621, -0.054, 11.856], [7.301, 9.563, 6.921], [8.658, 9.953, 6.142], [0.085, 5.601, 12.897], [2.522, 4.607, 12.728], [10.303, 7.266, 7.307], [7.48, 1.723, 11.267], [10.142, 0.188, 8.237], [4.367, 7.405, 7.612], [8.102, 3.074, 10.54], [7.586, 9.566, 8.524], [0.325, 8.695, 6.653], [10.347, 1.604, 9.005], [0.586, 2.57, 6.378], [8.883, 4.005, 11.582], [6.732, 8.081, 6.518], [9.424, 9.564, 10.473], [4.175, 7.862, 10.29], [8.749, 8.965, 22.43], [5.249, 6.243, 22.629], [1.75, 7.717, 24.015], [7.108, -0.367, 20.87], [3.491, 1.321, 24.438], [10.496, -0.12, 22.908], [5.242, 3.713, 22.432], [10.496, 5.129, 22.916], [1.184, 2.081, 17.968], [5.252, 7.716, 24.019], [9.275, 7.055, 20.206], [9.95, 2.62, 15.881], [6.997, -0.121, 22.916], [2.877, 7.16, 17.173], [6.995, 1.318, 24.444], [6.808, 7.898, 19.655], [10.499, 9.012, 24.382], [1.747, 6.242, 22.627], [9.119, 9.703, 18.442], [8.67, 3.25, 20.354], [1.746, 0.993, 22.623], [0.453, 8.436, 16.692], [8.743, 2.465, 24.02], [2.52, 9.041, 16.934], [10.511, 2.145, 20.486], [5.617, 0.038, 18.826], [10.5, 0.809, 18.966], [3.637, 2.363, 20.391], [1.744, 2.464, 24.016], [7.002, 9.012, 24.392], [8.76, 6.921, 17.777], [5.245, 2.866, 18.219], [3.499, 6.572, 24.438], [1.565, 4.627, 18.79], [6.815, 2.448, 20.253], [5.07, 3.633, 20.254], [1.461, 3.598, 16.768], [7.062, 6.056, 18.937], [10.496, 1.318, 24.44], [3.497, 5.129, 22.914], [8.748, 6.243, 22.628], [3.225, 6.051, 18.771], [2.027, 8.921, 20.319], [8.746, 0.996, 22.626], [5.282, 9.265, 20.215], [1.714, 9.916, 18.595], [3.501, 9.015, 24.39], [10.5, 6.57, 24.443], [2.138, 10.152, 15.27], [8.587, 8.946, 20.29], [5.254, 8.963, 22.434], [5.247, 0.992, 22.63], [7.012, 4.984, 20.717], [8.75, 7.716, 24.016], [6.996, 5.128, 22.917], [10.354, 4.754, 20.753], [8.571, 4.334, 14.184], [3.496, -0.121, 22.913], [6.987, 3.761, 24.393], [1.753, 8.964, 22.429], [0.022, 9.914, 20.664], [5.243, 2.467, 24.018], [5.155, 5.37, 18.804], [3.794, 7.9, 19.671], [6.72, 1.55, 18.296], [8.738, 3.715, 22.435], [7.001, 6.569, 24.444], [1.744, 3.714, 22.433], [5.277, 4.146, 16.654], [10.489, 3.761, 24.389], [3.492, 3.764, 24.39], [3.506, -0.372, 20.848], [10.342, 5.887, 18.975], [9.128, 0.209, 12.053], [1.964, 2.52, 15.035], [7.283, 3.1, 16.59], [0.38, 9.949, 13.145], [6.708, 5.618, 16.856], [3.278, 4.483, 17.043], [8.654, 4.581, 18.793], [7.144, 1.419, 13.857], [8.073, 6.321, 12.585], [1.83, 3.215, 20.408], [8.306, 2.069, 15.085], [4.899, 3.502, 14.892], [8.598, 5.379, 16.01], [3.662, 3.083, 13.34], [3.469, 5.025, 20.729], [1.414, 7.108, 19.547], [9.762, 1.769, 13.288], [9.052, 8.685, 16.438], [5.544, 9.785, 14.44], [6.709, 0.611, 16.432], [2.259, 1.507, 12.491], [6.969, 8.599, 16.334], [0.944, 0.866, 14.279], [8.738, 1.786, 18.748], [10.538, 5.068, 16.823]]}, "run_times": ["melt and quench of 2 cells with the learned potential PET-MAD, 64 runs (170 atoms): 2,720 to 5,560 s each on 4 vCPUs (AMD EPYC, Intel Xeon).", "r²SCAN relaxation, 128 runs (170 atoms): 458 to 3,159 s each on 16 vCPUs (AMD EPYC, Intel Xeon).", "HSE06 single point, 4 runs (170 atoms): 828 to 1,350 s each on 16 vCPUs (AMD EPYC, Intel Xeon)."]}